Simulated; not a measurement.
{"formula": "ScCoSn4", "space_group": "I4/mcm", "property": "Bader charges", "method": {"name": "r²SCAN, with Bader's analysis of the density", "program": "our DFT code", "known_error": "In our tests on over 100 crystals, our DFT code's and VASP's mean charges of an element differed by 0.01 e in the median, and by about 0.3 e at most, in perchlorates, where our DFT code's match a calculation with all the electrons."}, "notes": ["A Bader charge is not an oxidation state: in a salt it's usually smaller, and in an alloy it also counts how the atoms share the space.", "Our own script averages the atoms' charges, and gives any maximum of the density on a bond between two like atoms of a non-metal or metalloid to those atoms.", "Electrons between the atoms, as in an electride, count as an atom's unless the density has a maximum there.", "The values leave out spin–orbit coupling.", "The remaining notes are on the crystal's structure and ground state.", "r²SCAN puts the magnetic metals Cr, Fe and Co too low in energy beside many of their compounds, so one that has been made can seem unstable, most of all where that element is among its competing phases. r²SCAN puts grey tin, the reference for Sn, about 0.1 eV per atom too far below white tin, the metal (against the real difference in Mehl et al., arXiv:2010.07168). So a metal's formation energy can be about 0.1 eV too high for each Sn atom, as our fit to measured intermetallics also finds, with a wide scatter. That changes its energy above the hull only where elemental Sn is a competing phase."], "caution": "The crystal's structure or ground state is in some doubt; see the notes after the results.", "values": {"mean_charges_e": {"Sc": 1.44, "Co": -0.48, "Sn": -0.24}, "mean_basin_volumes_Å3": {"Sc": 12.8, "Co": 14.7, "Sn": 25.8}}, "structure": {"cell": {"a": 6.412, "c": 12.698}, "sites": [["Sc", "4c", 0, 0, 0], ["Co", "4a", 0, 0, 0.25], ["Sn", "16l", 0.1663, 0.6663, 0.147]], "relaxed_in": "r²SCAN", "starting_structure": "a calculated one from the Alexandria database"}, "ground_state": {"method": "r²SCAN", "program": "our DFT code", "energy_above_hull_meV_per_atom": 115, "magnetic_order": "antiferromagnetic", "kind_of_order_is_decided_in_this_method": false}, "notes_on_the_results": {"notes": ["The remaining notes are on the crystal's structure and ground state.", "The magnetic order is undecided, since the lowest states are too close to rank with confidence. Only some starts reach its moments, and DFT often gives such a metal moments that the real one lacks, so this one's may not be real."]}, "run_times": {"this_property": ["Our DFT code, r²SCAN single point with Bader charges (12 atoms, 392 k-points, spin-polarised): 68 s on 16 vCPUs (AMD EPYC)."]}}